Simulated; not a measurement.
{"formula": "Sc2As", "space_group": "Pnma", "property": "electric field gradients and quadrupole couplings", "method": {"name": "r²SCAN", "program": "dft", "known_error": "In our tests on 74 crystals, none a known magnet or with a U, 83 quadrupole couplings lay typically 10% from the measured ones, but small ones can be far off, and in four salts with nearly degenerate d orbitals Fe's Mössbauer splittings were mostly 1.6 to 3 times too large."}, "notes": ["The gradients are for atoms at rest. Vzz is the tensor's principal value of largest size. A coupling is the size of eQVzz/h, for the isotope's tabulated quadrupole moment Q (Stone, IAEA, INDC(NDS)-0833, 2021). A site's number counts its element's sites in the structure's order.", "The gradients are those of the magnetic state, whose order, uneven filling of the orbitals or slight distortion can give a site a gradient or an asymmetry that the structure's symmetry forbids. Where it makes a site's atoms differ, the largest is given. An NQR line leaves out the hyperfine field of that order, which would split it."], "caution": "Some of these results are doubtful; see the notes after them.", "values": {"sites": {"Sc1": {"Vzz_1e21_V_per_m2": -1.64, "asymmetry": 0.26, "isotope": "45Sc", "quadrupole_coupling_size_MHz": 8.74, "highest_NQR_line_MHz": 1.86}, "Sc2": {"Vzz_1e21_V_per_m2": 1.61, "asymmetry": 0.42, "isotope": "45Sc", "quadrupole_coupling_size_MHz": 8.58, "highest_NQR_line_MHz": 1.8}, "As": {"Vzz_1e21_V_per_m2": 5.99, "asymmetry": 0.33, "Vzz_axis": "at 65° to its shortest bond (to Sc)", "isotope": "75As", "quadrupole_coupling_size_MHz": 45.0, "highest_NQR_line_MHz": 22.9}}}, "structure": {"cell": {"a": 7.054, "b": 3.963, "c": 8.58}, "sites": [["Sc", "4c", 0.0468, 0.25, 0.1698], ["Sc", "4c", 0.1325, 0.25, 0.5592], ["As", "4c", 0.2407, 0.25, 0.8644]], "relaxed_in": "r²SCAN", "starting_structure": "a calculated one from the Alexandria database"}, "ground_state": {"method": "r²SCAN", "program": "dft", "energy_above_hull_meV_per_atom": 41, "magnetic_order": "ferromagnetic"}, "notes_on_the_results": {"notes": ["By Löwdin's projections, As's p orbital along the axis of Vzz holds 1.36 electrons, and the two across it 1.39 each on average. These counts move charge from anions to cations, so they compare only between sites with like neighbours, and to about 0.03 electron. In our tests an imbalance of under 0.2 electron followed the gradient poorly.", "At Sc1 and Sc2, a coarser mesh of k-points may change the gradient by up to a quarter, or by 0.04 × 10²¹ V/m² where it is small.", "The remaining notes are on the crystal's structure and ground state.", "Another structure of this formula, one built by analogy with a form of Sc₂Sb, in space group P4/nmm, lies 39 meV per atom below the crystal.", "DFT often gives a metal weak moments that the real one lacks, so this one's may not be real."]}, "run_times": {"this_property": ["r²SCAN single point with electric field gradients, 2 runs (12 atoms, spin-polarised): 46 s (360 k-points) and 84 s (780 k-points) on 16 vCPUs (Intel Xeon).", "r²SCAN single point (12 atoms, 400 k-points, spin-polarised): 53 s on 16 vCPUs (Intel Xeon).", "Together these used 49 vCPU-minutes."]}}